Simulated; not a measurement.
{"formula": "RbEuS2", "space_group": "R-3m", "property": "Mössbauer parameters", "of": {"nucleus": "151Eu"}, "method": {"name": "r²SCAN+rVV10", "program": "dft", "known_error": "In our tests its isomer shifts missed 26 measured ones by 1.3 mm/s on average, of a range of 14."}, "notes": ["The parameters are for atoms at rest. Velocities are for the γ ray of 21.54 keV. The coupling is eQVzz, for the ground level's tabulated quadrupole moment Q of +903 mb (Stone, IAEA, INDC(NDS)-0833, 2021).", "The isomer shift is against EuF₃, from the density at the nucleus by a straight line that is fitted to the measured shifts of 26 sites. It spreads the shifts of Eu(II) about half as widely again as they are measured. For Eu(III) it has held only in oxides and a fluoride. Beside Cl and Br, r²SCAN left that ion partly divalent, and its shift 4 mm/s too low. We haven't compared this nucleus's calculated couplings with measured ones.", "Spin–orbit coupling is left out, which can move the gradients at and beside Eu. In our tests it moved some heavy elements' by next to nothing, and Bi's in Bi₂Se₃ by over half.", "The gradients are those of the magnetic state, whose order, uneven filling of the orbitals or slight distortion can give a site a gradient or an asymmetry that the structure's symmetry forbids.", "In a metal, Eu that is really trivalent or of intermediate valence can come out too nearly divalent, with a shift that is several mm/s too low.", "The remaining notes are on the crystal's structure and ground state.", "r²SCAN can make the volume of a compound of divalent Eu 5% too small. It also binds trivalent Eu too weakly, by about 0.6 eV for each Eu atom beyond its usual error, in our test against measurement."], "caution": "The crystal's structure or ground state is in some doubt; see the notes after the results.", "structure": {"cell": {"a": 4.186, "c": 22.537}, "sites": [["Rb", "3a", 0, 0, 0], ["Eu", "3b", 0, 0, 0.5], ["S", "6c", 0, 0, 0.2315]], "relaxed_in": "r²SCAN+rVV10", "starting_structure": "a measured one from the Crystallography Open Database"}, "values": {"sites": {"Eu": {"isomer_shift_mm_per_s": -2.0, "quadrupole_coupling_mm_per_s": null}}}, "ground_state": {"method": "r²SCAN+rVV10", "program": "dft", "energy_above_hull_meV_per_atom": 28, "magnetic_order": "ferromagnetic", "kind_of_order_is_decided_in_this_method": false}, "notes_on_the_results": {"notes": ["At Eu the calculation gives a quadrupole coupling eQVzz of +7.32 mm/s, from Vzz = +5.82 along c and η = 0, with Vzz in 10²¹ V/m².", "No quadrupole coupling is given as a value, since the f shell isn't half full, and this calculation can't be relied on for which of its orbitals are filled.", "No hyperfine field is given, since in our tests at Eu and Gd its contact part was 3 to 8 times the whole measured field.", "The remaining notes are on the crystal's structure and ground state.", "Its Eu has a moment of about 6 μB, which marks it as trivalent, or nearly so. The real trivalent ion has no moment in its ground state, since its orbital moment, which is left out here, cancels its spin. r²SCAN+rVV10 also puts its one empty majority-spin 4f level at or just above the Fermi level, which closes any real gap or makes it far too narrow.", "The magnetic order is undecided, since the lowest states are too close to rank with confidence.", "r²SCAN puts europium's filled 4f states too high, which often closes a gap, and then makes its magnetic order unreliable. In that functional the crystal's electrons nearly fill whole bands, so the real one may well be a semiconductor.", "r²SCAN+rVV10 can choose the wrong magnetic order in a metal."]}, "run_times": {"this_property": ["r²SCAN+rVV10 single point with electric field gradients, 2 runs (4 atoms, spin-polarised): 37 s (4,000 k-points) and 83 s (10,584 k-points) on 16 vCPUs (AMD EPYC)."]}}